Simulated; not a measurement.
{"formula": "Ag3AsSe4", "space_group": "Pmn2_1", "property": "self-trapping of a carrier as a small polaron", "of": {"carrier": "hole"}, "method": {"name": "r²SCAN+rVV10 supercell at one k-point, searched from several distortions in PBEsol, with the carrier's self-interaction avoided by taking its energy from an orbital of the distorted, neutral cell and its forces from a run with a twentieth of it", "program": "VASP 6.6.1, with our DFT code for the permittivities", "known_error": "In 34 cases in oxides and halides, of which only three were free holes, it agreed with measurement on whether a carrier traps itself."}, "notes": ["A starting distortion around a single atom was calculated for Se and Ag, and for no other element. A lower state may have been missed, since the starting structures covered two of the three sites of Se.", "Only a few of the crystal's bonds and sites were distorted, so a trap elsewhere isn't ruled out.", "The remaining notes are on the crystal's structure and ground state.", "r²SCAN+rVV10 puts Cu's and Ag's filled d levels too high, so such a compound's gap is typically 0.6 to 1.1 eV too narrow, and can close."], "structure": {"cell": {"a": 7.97, "b": 7.409, "c": 6.664}, "sites": [["Ag", "2a", 0, 0.1627, 0], ["Ag", "4b", 0.2001, 0.2792, 0.3701], ["As", "2a", 0, 0.7996, 0.3993], ["Se", "2a", 0, 0.0755, 0.5756], ["Se", "2a", 0, 0.8132, 0.0466], ["Se", "4b", 0.2354, 0.6292, 0.4978]], "relaxed_in": "r²SCAN+rVV10", "starting_structure": "a guess, made by putting other elements into another crystal's structure, and relaxing or resizing it with learned potentials"}, "values": {"trapping_energy_eV": 0.0}, "ground_state": {"method": "r²SCAN+rVV10", "program": "our DFT code", "energy_above_hull_meV_per_atom": 39, "magnetic_order": "none"}, "notes_on_the_results": {"notes": ["The supercell has 48 atoms, and its images lie 10.0 Å apart. In that cell, at one mean-value k-point, away from Γ, VASP relaxed six starting distortions with PBEsol, in which none bound the hole, and then the likeliest of them with r²SCAN+rVV10. In r²SCAN+rVV10, at that k-point, the undistorted cell's highest filled orbital is 61% on Se and 38% on Ag, counting only what lies within spheres about the atoms.", "No self-trapped hole was found. From the likeliest starting structure it spread too far to count as localised in both functionals, even when the forces that it exerts on the atoms were artificially increased. So the trapping energy is given as 0. A large polaron, wider than the cell, isn't ruled out.", "The remaining notes are on the crystal's structure and ground state.", "An estimate puts this formula's other structure higher. It rests on a stored DFT result in our DFT code's r²SCAN, shifted by a fit to the scale of our DFT code's r²SCAN+rVV10. Only the shift depends on a structure that a learned potential relaxed."]}, "run_times": {"this_property": ["Our DFT code, r²SCAN single point, 2 runs (16 atoms): 28 s (36 k-points) and 65 s (120 k-points) on 4 vCPUs (AMD EPYC).", "Our DFT code, r²SCAN single point with band energies (16 atoms, 72 k-points, bands at 94 k-points): 37 s on 16 vCPUs (AMD EPYC).", "Our DFT code, r²SCAN single point with band energies (16 atoms, 72 k-points, bands at 11 k-points): 51 s on 4 vCPUs (AMD EPYC).", "Our DFT code, r²SCAN DFPT permittivity and Born charges with their ground state (16 atoms, 36 k-points): 11 min on 16 vCPUs (AMD EPYC).", "Our DFT code, r²SCAN DFPT Γ-point phonons with their ground state (16 atoms, 36 k-points): 92 min on 16 vCPUs (AMD EPYC)."]}}